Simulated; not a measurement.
{"formula": "Bi2MgS4", "space_group": "C2/m", "property": "surface energy and band edges", "of": {"face": "(0 0 1)", "terminations": ["S, with Bi at 0.64 Å beneath it as cut", "S, with Bi at 0.48 Å beneath it as cut"]}, "method": {"name": "r²SCAN on a slab, with HSE06 for the band edges that are marked so", "program": "dft", "known_error": "In our tests on ten faces, ionisation energies were on average 0.4 eV off in HSE06 and 0.8 in r²SCAN, and up to 1.1 and 1.7 too low (MgO), and seven faces' affinities 0.3 and 0.4 eV off on average, and up to 0.9 and 1.2; the surface energy is untested."}, "notes": ["The cut breaks 4.0 Bi–S (3.07 Å) bonds per nm², for the two new faces together.", "The slab's two sides differ, so its energy and stress are their means, and any pair of numbers is in the order of the terminations.", "The slab is bare and stoichiometric. A learned potential (PET-OMat) chose its cut and starting positions, from which r²SCAN relaxed it, with its middle held. A reconstruction may have been missed.", "The remaining notes are on the crystal's structure and ground state.", "Without spin–orbit coupling, the gap in r²SCAN of a compound of Pb, Bi or Po can be far wider than the real one, as it is in PbTe and Bi₂Te₃.", "With spin–orbit coupling a gap in r²SCAN is usually too narrow, so it needn't be nearer the real one than the gap without."], "values": {"mean_surface_energy_J_per_m2": 0.17, "ionisation_energy_eV": [5.47, 5.4], "electron_affinity_eV": [3.48, 3.42], "ionisation_energy_hse06_eV": [5.71, 5.65], "electron_affinity_hse06_eV": [3.38, 3.32], "mean_tensile_surface_stress_averaged_over_directions_N_per_m": 0.0, "outer_atoms_move_out_from_slab_middle_A": [{"S": 0.01}, {"S": 0.07}]}, "structure": {"cell": {"a": 12.774, "b": 3.919, "c": 15.033, "beta": 114.83}, "sites": [["Bi", "4i", 0.222, 0, 0.37], ["Bi", "4i", 0.3532, 0, 0.1367], ["Mg", "2a", 0, 0, 0], ["Mg", "2c", 0, 0, 0.5], ["S", "4i", 0.0099, 0, 0.1717], ["S", "4i", 0.1659, 0, 0.6766], ["S", "4i", 0.3441, 0, 0.9605], ["S", "4i", 0.3936, 0, 0.5476]], "relaxed_in": "r²SCAN", "starting_structure": "a calculated one from the Open Quantum Materials Database", "slab": {"atoms": 28, "thickness_A": 27.3, "surface_cell": {"a": 3.92, "b": 6.68, "gamma": 72.9}}}, "ground_state": {"method": "r²SCAN", "program": "dft", "energy_above_hull_meV_per_atom": 0, "magnetic_order": "none"}, "notes_on_the_results": {"notes": ["The values leave out spin–orbit coupling, which takes the crystal's gap from 1.98 to 1.45 eV, and can move both band edges."]}, "run_times": {"this_property": ["The learned potential PET-OMat, first guess at the structure, which DFT may not use (14 atoms): 7 s on 4 vCPUs (AMD EPYC).", "The learned potential PET-OMat, screening and relaxations of candidate slabs, 3 runs (at most 128 atoms): from 46 s (1 face) to 5.2 min (15 faces) on 16 vCPUs (AMD EPYC), summing to 7.8 min.", "r²SCAN single point, 7 runs (cell with vacuum): from 14 s (56 atoms, 6 k-points) to 61 s (84 atoms, 6 k-points) on 16 vCPUs, summing to 3.4 min.", "r²SCAN single point, 6 runs: from 15 s (14 atoms, 8 k-points, cell with vacuum) to 63 s (28 atoms, 10 k-points, cell with vacuum) on 4 vCPUs (Intel Xeon), summing to 3.1 min.", "r²SCAN relaxation in a fixed cell, 6 runs (cell with vacuum): from 7 s (14 atoms, 15 k-points, 6 steps) to 75 s (84 atoms, 4 k-points, 8 steps) on 16 vCPUs, summing to 4.4 min.", "r²SCAN single point with band energies, 3 runs (cell with vacuum): from 58 s (28 atoms, 18 k-points, bands at 32 k-points) to 3.0 min (84 atoms, 6 k-points, bands at 17 k-points) on 16 vCPUs (Intel Xeon), summing to 5.1 min.", "r²SCAN single point with band energies (14 atoms, 36 k-points, bands at 1 k-point): 14 s on 4 vCPUs (Intel Xeon).", "HSE06 single point with band energies (14 atoms, 36 k-points, bands at 6 k-points): 34 s on 16 vCPUs (Intel Xeon).", "HSE06 single point, 3 runs (cell with vacuum): from 21 s (14 atoms, 8 k-points) to 2.5 min (56 atoms, 2 k-points) on 16 vCPUs (Intel Xeon), summing to 5.3 min.", "Together these used 7.3 vCPU-hours.", "These runs were for 3 cuts of its faces together."]}}